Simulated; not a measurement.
{"formula": "SrHCl", "space_group": "P4/nmm", "property": "electronic permittivity and Born charges", "method": {"name": "HSE06 perturbation theory, with the ions held, on the structure from r²SCAN", "program": "dft", "known_error": "In our tests of HSE06 on 19 crystals without moments, the electronic permittivity was typically 2% from the measured one, and at worst 35% too low."}, "notes": ["The indices and the reflectance, at normal incidence, hold well below the gap and above the vibrations, and the polarisability is by Clausius and Mossotti's relation. A single permittivity is a mean over directions, and the single index and the reflectance follow from the mean electronic permittivity. The principal indices are listed lowest first, and the birefringence is their spread.", "Tensors have x along a and y in the plane of a and b, and a Born tensor is that of the atom at its site's listed position, with a row for each direction of the field.", "The structure's stability wasn't tested in HSE06.", "The remaining notes are on the crystal's structure and ground state.", "The gap in r²SCAN is typically 20 to 30% too narrow, by our tests."], "structure": {"origin_choice": 2, "cell": {"a": 4.103, "c": 6.979}, "sites": [["Sr", "2c", 0.25, 0.25, 0.202], ["H", "2a", 0.75, 0.25, 0], ["Cl", "2c", 0.25, 0.25, 0.6489]], "relaxed_in": "r²SCAN", "starting_structure": "a measured one from the Crystallography Open Database"}, "values": {"electronic_permittivity": 3.3, "refractive_index": 1.82, "principal_refractive_indices": [1.814, 1.817, 1.817], "birefringence": 0.004, "reflectance_below_the_gap": 0.084, "electronic_polarisability_Å3_per_formula_unit": 6.08, "electronic_permittivity_tensor": [[3.3, 0, 0], [0, 3.3, 0], [0, 0, 3.29]], "born_charges_e": [{"site": "Sr", "mean": 2.27, "tensor": [[2.29, 0, 0], [0, 2.29, 0], [0, 0, 2.23]]}, {"site": "H", "mean": -0.95, "tensor": [[-0.97, 0, 0], [0, -0.97, 0], [0, 0, -0.92]]}, {"site": "Cl", "mean": -1.31}]}, "ground_state": {"method": "r²SCAN", "program": "dft", "energy_above_hull_meV_per_atom": 0, "magnetic_order": "none"}, "run_times": {"this_property": ["HSE06 single point (6 atoms, 36 k-points): 5 s on 16 vCPUs (Intel Xeon).", "HSE06 DFPT permittivity and Born charges with their ground state (6 atoms, 36 k-points, further k-points of its own for the field's response): 18 s on 16 vCPUs (Intel Xeon).", "Together these used 6.1 vCPU-minutes."]}}